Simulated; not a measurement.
{"title": "Be in place of In, by its depth in InN(10-10)", "sort": "surface segregation", "process": "epitaxy on InN from the vapour, or its doping, pretreatment or contamination", "equation": "Be (deep) + In (shallow) → Be (shallow) + In (deep)", "surface": "InN(10-10): the unreconstructed m-plane. It is clean.", "series": [{"series": "surface segregation, as the crystal changes (dopant: Be; its sublattice: cation sites; face: (10-10); cover: none)", "what_changes": "the crystal", "here": "InN"}, {"series": "surface segregation, as the dopant changes (its sublattice: cation sites; crystal: InN; face: (10-10); cover: none)", "what_changes": "the dopant", "here": "Be"}, {"series": "surface segregation, as the face changes (dopant: Be; its sublattice: cation sites; crystal: InN; cover: none)", "what_changes": "the face", "here": "(10-10)"}], "method": {"slab": "The slab has 10 atomic layers, and was built at the bulk's r²SCAN+rVV10 lattice constants. Its lowest two layers are held, as is the underside's ending of H. The top's reconstruction and cover were chosen, and weren't tested against others. The dopant was relaxed from the lattice's sites. No other form, such as an interstitial, was searched for. For this record DFT relaxed all but the 48 held atoms of the slab's 176 (BeIn₇₉N₈₀H₁₆), in a periodic cell of 14.15 by 11.41 Å at 90° (1.61 nm²) that is 27.5 Å high.", "dft": "Plane-wave PAW DFT in our DFT code, with a cutoff of 510 eV (around which the plane waves fade out), a 2×2 mesh of k-points shifted from Γ by 0.5 and 0.5 of a step, Gaussian smearing of 0.02 eV and a dipole correction. Structures were converged on r²SCAN+rVV10's own forces, to 0.03 eV/Å unless a doubt says otherwise, by our optimiser, in which a learned potential only chooses the next point. Each energy is then a single point with a search for lower electronic states, magnetic ones included. The values in HSE06-D3(BJ), rev-vdW-DF2 and RPBE are such single points on r²SCAN+rVV10's structures, and not those methods' own minima or saddles. RPBE has no dispersion term, so can put a state that dispersion binds, as it does a large adsorbed molecule, far too high. The values on a finer k-mesh are single points on the same structures.", "search": "Each slab was relaxed by DFT from the built lattice, with no search for rebuilt forms, so a lower form may exist."}, "known_errors": ["This sort of step missed our check against measurements. Against 6 measured segregation enthalpies on Si(001) and Ge(001), r²SCAN+rVV10 was off by 0.29 eV on average (53% of their mean size), and too low in 4. On the same structures the error was 0.30 eV (53%) in HSE06-D3(BJ), 0.26 eV (47%) in rev-vdW-DF2, 0.28 eV (51%) in RPBE. Of 9 differences over 0.3 eV between those cases, r²SCAN+rVV10 had the right sign in 8, and was off by 0.39 eV (72%) on average. The references are all one laboratory's, from growth that may not have reached equilibrium, and no compound was checked.", "On our structures, mostly of non-metals, VASP's single points repeated 133 of r²SCAN+rVV10's barriers to 0.008 eV on average (1% of their mean size), and 159 reaction energies to 0.012 eV (1%). A finer k-mesh moved such values by under 0.01 eV on average (under 1%), and by 0.17 eV at most.", "Segregation energies can depend more on the k-mesh than that average, where the dopant gives a carrier. A dopant can also give its carrier to the surface's own states, and its energy then needn't have levelled off by the deep reference's layer.", "Energies are electronic ones, extrapolated to no smearing, with no zero-point, thermal or entropy terms and no spin–orbit coupling. They hold for this slab and coverage, and the slab's size wasn't varied for this case."], "doubts": ["Some of these results are doubtful; see the notes after them."], "values": [{"quantity": "segregation energy to the top atomic layer", "definition": "The neutral slab's energy with the Be atom there, less that with it in the sixth atomic layer, so it's negative where the shallower site is favoured. There is one Be atom to 161 Å² of the face, so neither state is the dilute bulk's. A state whose carrier was spread out was also relaxed from the structure and moments of one in which it's trapped.", "eV": {"r²SCAN+rVV10": -1.92, "HSE06-D3(BJ)": -2.42, "rev-vdW-DF2": -1.48, "RPBE": -1.6, "r²SCAN+rVV10 on a finer k-mesh": -1.9}, "agreement": "The slab's 3 methods with dispersion agree on the sign, and span 0.94 eV, or 49% of r²SCAN+rVV10's value. RPBE, without dispersion, has the same sign as r²SCAN+rVV10."}, {"quantity": "segregation energy to the second atomic layer", "definition": "As for the value before, at this site.", "eV": {"r²SCAN+rVV10": -0.78, "HSE06-D3(BJ)": -1.19, "rev-vdW-DF2": -0.53, "RPBE": -0.57, "r²SCAN+rVV10 on a finer k-mesh": -0.76}, "agreement": "The slab's 3 methods with dispersion agree on the sign, and span 0.66 eV, or 85% of r²SCAN+rVV10's value. RPBE, without dispersion, has the same sign as r²SCAN+rVV10."}, {"quantity": "segregation energy to the third atomic layer", "definition": "As for the value before, at this site.", "eV": {"r²SCAN+rVV10": -0.43, "HSE06-D3(BJ)": -0.84, "rev-vdW-DF2": -0.23, "RPBE": -0.26, "r²SCAN+rVV10 on a finer k-mesh": -0.41}, "agreement": "The slab's 3 methods with dispersion agree on the sign, and span 0.61 eV, or 142% of r²SCAN+rVV10's value. RPBE, without dispersion, has the same sign as r²SCAN+rVV10."}, {"quantity": "segregation energy to the fourth atomic layer", "definition": "As for the value before, at this site.", "eV": {"r²SCAN+rVV10": -0.16, "HSE06-D3(BJ)": -0.51, "rev-vdW-DF2": 0.0, "RPBE": -0.01, "r²SCAN+rVV10 on a finer k-mesh": -0.13}, "agreement": "The slab's 3 methods with dispersion span 0.51 eV, or 319% of r²SCAN+rVV10's value."}], "states": {"about": "All of these are r²SCAN+rVV10's, unless a key names another method. An atom's number is its place in the cell, and a bonded neighbour is any atom within about 1.3 times the sum of the covalent radii, which at a saddle can be a mere contact. Atoms' moments are Hirshfeld's. A slab's gap and edges are those of the whole thin slab at its k-points, surface states and underside included, so they aren't the material's own. Those points omit Γ, so they can overstate even the slab's gap, and serve only to compare states. The dipole is the whole cell's, and is positive where its positive end is on top.", "each": [{"state": "Be in the top atomic layer", "formula": "BeIn₇₉N₈₀H₁₆", "forms_relaxed_by_dft": 1, "bonded_neighbours_Å": {"Be2": "N23 1.70, N22 1.70, N6 1.70"}, "bader_charges_e": {"Be2": 1.73}, "moments_muB": {"cell": 1.0, "N6": 0.78}, "gap_eV": {"r²SCAN+rVV10": 0.93, "HSE06-D3(BJ)": 1.71}, "band_edges_from_the_vacuum_eV": {"r²SCAN+rVV10": {"highest_filled": -5.39, "lowest_empty": -4.46}, "HSE06-D3(BJ)": {"highest_filled": -5.72, "lowest_empty": -4.01}}, "dipole_e_Å": 0.55, "positions_Å": "Be2 5.31 2.90 20.27; N6 5.31 4.59 20.44; N22 3.80 2.20 19.92; N23 6.81 2.20 19.92"}, {"state": "Be in the second atomic layer", "formula": "BeIn₇₉N₈₀H₁₆", "forms_relaxed_by_dft": 1, "bonded_neighbours_Å": {"Be18": "N13 1.72, N14 1.80, N22 1.82, N46 1.86"}, "bader_charges_e": {"Be18": 1.74}, "moments_muB": {"cell": 1.0, "N14": 0.77}, "gap_eV": {"r²SCAN+rVV10": 0.72, "HSE06-D3(BJ)": 1.51}, "band_edges_from_the_vacuum_eV": {"r²SCAN+rVV10": {"highest_filled": -5.03, "lowest_empty": -4.32}, "HSE06-D3(BJ)": {"highest_filled": -5.33, "lowest_empty": -3.82}}, "dipole_e_Å": 0.7, "positions_Å": "N13 2.03 -0.50 20.57; N14 5.03 -0.60 20.38; Be18 3.45 0.02 19.76; N22 3.54 1.83 19.80; N46 3.56 -0.65 18.03"}, {"state": "Be in the third atomic layer", "formula": "BeIn₇₉N₈₀H₁₆", "forms_relaxed_by_dft": 1, "bonded_neighbours_Å": {"Be34": "N53 1.82, N54 1.84, N38 1.87, N22 1.89"}, "bader_charges_e": {"Be34": 1.74}, "moments_muB": {"cell": 1.0, "N6": 0.69, "N38": 0.13}, "gap_eV": {"r²SCAN+rVV10": 0.45, "HSE06-D3(BJ)": 1.21}, "band_edges_from_the_vacuum_eV": {"r²SCAN+rVV10": {"highest_filled": -5.33, "lowest_empty": -4.88}, "HSE06-D3(BJ)": {"highest_filled": -5.61, "lowest_empty": -4.4}}, "dipole_e_Å": 0.66, "positions_Å": "N22 3.47 2.14 19.50; Be34 3.52 2.83 17.74; N38 3.55 4.70 17.87; N53 2.00 2.24 16.94; N54 5.07 2.24 16.95"}, {"state": "Be in the fourth atomic layer", "formula": "BeIn₇₉N₈₀H₁₆", "forms_relaxed_by_dft": 1, "bonded_neighbours_Å": {"Be50": "N54 1.85, N47 1.86, N78 1.86, N46 1.86"}, "bader_charges_e": {"Be50": 1.74}, "moments_muB": {"cell": 1.0, "N14": 0.7}, "gap_eV": {"r²SCAN+rVV10": 0.41, "HSE06-D3(BJ)": 1.14}, "band_edges_from_the_vacuum_eV": {"r²SCAN+rVV10": {"highest_filled": -5.2, "lowest_empty": -4.8}, "HSE06-D3(BJ)": {"highest_filled": -5.45, "lowest_empty": -4.3}}, "dipole_e_Å": 0.82, "positions_Å": "N46 3.79 -0.60 17.68; N47 6.83 -0.60 17.68; Be50 5.31 0.00 16.81; N54 5.31 1.85 16.81; N78 5.31 -0.62 15.06"}, {"state": "Be in the sixth atomic layer", "formula": "BeIn₇₉N₈₀H₁₆", "forms_relaxed_by_dft": 2, "bonded_neighbours_Å": {"Be82": "N86 1.85, N110 1.87, N78 1.87, N77 1.87"}, "bader_charges_e": {"Be82": 1.74}, "moments_muB": {"cell": 0.92}, "gap_eV": {"r²SCAN+rVV10": 0.04, "HSE06-D3(BJ)": 0.14}, "band_edges_from_the_vacuum_eV": {"HSE06-D3(BJ)": {"highest_filled": -5.55, "lowest_empty": -5.41}}, "dipole_e_Å": 0.69, "positions_Å": "N77 2.01 -0.62 14.62; N78 5.07 -0.62 14.62; Be82 3.54 -0.01 13.74; N86 3.54 1.84 13.74; N110 3.54 -0.62 11.97"}]}, "notes_on_the_results": {"doubts": ["In the deep reference the dopant's carrier is spread out, while with the dopant in some shallower sites it's trapped on one other atom. Those values include that trapping, which a hybrid tends to favour."]}, "run_times": ["r²SCAN+rVV10 relaxation in our DFT code, with the learned potential PET-MAD choosing the steps, 6 runs (176 atoms): 505 to 1,709 s each on 32 vCPUs (AMD EPYC, Intel Xeon).", "r²SCAN+rVV10 single point in our DFT code, with a search for lower electronic states, 6 runs (176 atoms): 180 to 691 s each on 32 vCPUs (AMD EPYC, Intel Xeon).", "rev-vdW-DF2 single point in our DFT code, with a search for lower electronic states, 5 runs (176 atoms): 185 to 506 s each on 32 vCPUs (AMD EPYC, Intel Xeon).", "RPBE single point in our DFT code, with a search for lower electronic states, 5 runs (176 atoms): 133 to 758 s each on 32 vCPUs (AMD EPYC, Intel Xeon).", "HSE06-D3(BJ) single point in our DFT code, with a search for lower electronic states, 4 runs (176 atoms): 41 to 47 s each on one H100.", "r²SCAN+rVV10 single point in our DFT code, with a search for lower electronic states, 5 runs (176 atoms): 415 to 1,609 s each on 60 vCPUs (AMD EPYC, Intel Xeon).", "HSE06-D3(BJ) single point in our DFT code, with a search for lower electronic states (176 atoms): 1,487 s on 60 vCPUs (AMD EPYC)."]}